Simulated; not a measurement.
{"formula": "Na3FeF6", "space_group": "P2_1/c", "property": "magnetic ground state among collinear orders", "method": {"name": "r²SCAN+U (U = 2.5 eV on Fe)", "program": "dft", "known_error": "On oxides and halides with a U in our tests, it told rightly whether a magnet has a net moment or is an antiferromagnet in 158 of 184, missed measured ordered moments by 0.3 μB on average, and gave an order to 10 of 11 that really have none. Its competing phases and elements may have used one too. Put on one zero, their energies agreed within 0.13 meV per atom in nine of ten, but about one magnetic run in fifty ended in another state."}, "notes": ["The moments are spins alone, and a site's is that within a sphere whose radius is about 0.4 of its atom's shortest bond.", "A label such as F1 counts that element's sites, in the structure's order.", "In our tests on five chlorides and bromides, the gap in r²SCAN with a U was up to 1.5 eV too narrow. We have tested no fluoride, whose gap may be several eV too narrow."], "caution": "Some of these results are doubtful; see the notes after them.", "structure": {"cell": {"a": 5.453, "b": 5.727, "c": 9.543, "beta": 124.14}, "sites": [["Na", "2a", 0, 0, 0], ["Na", "4e", 0.2237, 0.0622, 0.7437], ["Fe", "2d", 0.5, 0, 0.5], ["F", "4e", 0.1565, 0.1786, 0.4459], ["F", "4e", 0.2562, 0.7193, 0.4252], ["F", "4e", 0.3945, 0.0589, 0.2717]], "relaxed_in": "r²SCAN+U (U = 2.5 eV on Fe)", "starting_structure": "a measured one from the Crystallography Open Database"}, "values": {"magnetic_order": "antiferromagnetic", "kind_of_order_is_decided_in_this_method": false, "net_moment_μB_per_formula_unit": 0.0, "site_moments_μB": {"Fe": [4.09, -4.09], "F1": [0.09, -0.09], "F2": [0.09, -0.09], "F3": [0.09, -0.09]}, "list_of_orders": [{"order": "spins opposed in all of the Fe–Fe pairs at 5.45 Å, half at 5.56 Å and all at 5.73 Å", "energy_meV_per_magnetic_atom": -0.3}, {"order": "spins opposed in none of the Fe–Fe pairs at 5.45 Å, half at 5.56 Å and all at 5.73 Å", "energy_meV_per_magnetic_atom": -0.2}, {"order": "the ground state's order (spins opposed in none of the Fe–Fe pairs at 5.45 Å, all at 5.56 Å and none at 5.73 Å)", "energy_meV_per_magnetic_atom": -0.2}, {"order": "spins opposed in all of the Fe–Fe pairs at 5.45 Å, none at 5.56 Å and none at 5.73 Å", "energy_meV_per_magnetic_atom": -0.2}, {"order": "parallel spins", "energy_meV_per_magnetic_atom": 0}]}, "ground_state": {"method": "r²SCAN+U", "program": "dft", "energy_above_hull_meV_per_atom": 0}, "notes_on_the_results": {"notes": ["By their coarse meshes of k-points, the list's energies can be several meV off.", "The lowest orders that were compared lie within 1 meV per magnetic atom of each other, so in this method the crystal would order only below about 10 K, if at all, unless other pairs of spins couple more strongly.", "The crystal's relaxation began in space group P2_1 with 20 atoms in the primitive cell, and ended within 0.03 Å of the higher symmetry of space group P2_1/c.", "The magnetic order is undecided, since the lowest states are too close to rank with confidence. One of them has a net moment of 5.0 μB per formula unit, and the values are for another. Spins are parallel out to 5.45 Å, and opposed in all of the Fe–Fe pairs at 5.56 Å and in all at 5.61 Å. The spins form alternating (001) layers, 3.9 Å apart.", "This is the lowest state found from nine collinear starts. The list's distances and energies, per Fe, are from rougher runs with fewer k-points, on the structure relaxed from parallel spins. With the two compared states relaxed and with the full k-points, this state lies 0.2 meV per Fe below parallel spins. In the rougher runs, an opposed order at −0.2 meV per Fe has a gap in r²SCAN+U that is 0.05 eV wider than parallel spins'. The list leaves out further states, from −0.1 up."]}}